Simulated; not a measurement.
{"formula": "Cu2GeS3", "space_group": "Cc", "property": "sound speeds, the Debye temperature, and rough estimates of the thermal conductivity", "method": {"name": "Christoffel's equation for sound, starting from the crystal as relaxed in RPBE", "program": "dft", "run_in": "RPBE", "by_quantity": ["Debye temperature, longitudinal speed of sound, transverse speed of sound: RPBE, from the elastic constants"], "in_general": "The elastic constants, from strained cells in the ground state's own method, give the speeds and the Debye temperature. Cahill's model gives the conductivity of a glass, and Slack's formula a rough one for the crystal, with no scattering calculated and the anharmonicity guessed from Poisson's ratio. In our test on 51 measured crystals, with r²SCAN's elastic constants, Slack's was typically off by a factor of 2.6, either way. The ground state's own program gives the stresses. Our own scripts fit the elastic constants to them, and apply the published formulas."}, "structure": {"cell": {"a": 6.572, "b": 11.461, "c": 6.615, "beta": 109.15}, "sites": [["Cu", "4a", 0, 0.084, 0], ["Cu", "4a", 0.0084, 0.2512, 0.4994], ["Ge", "4a", 0.022, 0.4125, 0.0182], ["S", "4a", 0.3822, 0.0829, 0.1322], ["S", "4a", 0.3848, 0.2475, 0.6275], ["S", "4a", 0.3867, 0.4152, 0.1258]], "relaxed_in": "RPBE", "starting_structure": "a calculated one from the Materials Project"}, "values": {"longitudinal_sound_speed_of_a_polycrystal_in_km/s": 5.0, "shear_sound_speed_of_a_polycrystal_in_km/s": 2.75, "Debye_mean_of_the_sound_speeds_in_km/s": 3.04, "highest_sound_speed_in_any_direction_in_km/s": 5.41, "lowest_sound_speed_in_any_direction_in_km/s": 2.19, "acoustic_impedance_of_a_polycrystal_in_MRayl": 20.9, "Debye_temperature_from_the_elastic_constants_in_K": 335, "least_lattice_thermal_conductivity_at_300_K_by_Cahill's_model_in_W/(m_K)": 0.74, "lattice_thermal_conductivity_at_300_K_by_Slack's_formula_in_W/(m_K)": 3.6}, "notes_on_the_results": {"notes": ["Sound, from the elastic constants by the DFT code's RPBE: in a polycrystal 5.00 km/s lengthwise and 2.75 in shear, from a bulk modulus of 62.2 GPa, a shear modulus of 31.7 GPa and a density of 4.18 g/cm³. Its acoustic impedance is 20.9 MRayl.", "The three waves' speeds in km/s are 5.30, 2.95 and 2.47 along a; 5.28, 3.19 and 2.20 along b; 5.08, 2.83 and 2.49 along c. Over all directions they range from 2.19 to 5.41.", "Debye temperature: 335 K, from a mean speed of 3.04 km/s, which is over the single crystal's directions and weights the slowest waves most.", "Cahill's model gives 0.74 W/(m K) at 300 K for the conductivity that its lattice would have as a glass, which is roughly the least that it could have.", "Slack's formula gives 3.6 W/(m K) at 300 K, for 12 atoms in the primitive cell and a Grüneisen parameter of 1.67, which is only guessed from Poisson's ratio, 0.28. No scattering of phonons was calculated."]}, "run_times": {"this_calculation": ["RPBE relaxation in a fixed cell for the elastic constants, 8 runs (12 atoms, 1,210 k-points): from 2.1 min to 7.0 min (both of those: 5 steps) on 16 vCPUs, summing to 37 min."]}}